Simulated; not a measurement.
{"formula": "MnInAlS4", "space_group": "I-4", "property": "refractive index and optical absorption", "method": {"name": "r²SCAN by independent particles, moved to HSE06's gap, without excitons, local fields, phonons or spin–orbit coupling", "program": "dft", "known_error": "We have no test on magnets, and in our tests on 54 other crystals with direct gaps over 1.2 eV, it missed the refractive index measured below the gap by 3% on average."}, "notes": ["In a magnet one shift for all transitions is crude, and those within an ion's own shell, which colour many such crystals, are missing.", "Spin–orbit coupling, which is left out, may change the gap and this spectrum.", "The onsets share the error of HSE06's gap. In our tests on eight chalcogenides of divalent manganese, HSE06 missed the measured gap by 0.3 eV on average, and was about 1 eV too narrow in the one oxide.", "The remaining notes are on the crystal's structure and ground state.", "r²SCAN can choose the wrong magnetic order, or give one to a crystal that really has none."], "caution": "Some of these results are doubtful; see the notes after them.", "structure": {"cell": {"a": 5.441, "c": 10.973}, "sites": [["Mn", "2a", 0, 0, 0], ["In", "2c", 0, 0.5, 0.25], ["Al", "2b", 0, 0, 0.5], ["S", "8g", 0.223, 0.2518, 0.6218]], "relaxed_in": "r²SCAN", "starting_structure": "a calculated one, made by putting other elements into a structure from the Materials Project or the Crystallography Open Database and relaxing it with the learned potential PET-OMat"}, "values": {"refractive_index_at_long_wavelengths": 2.24, "electronic_permittivity": 5.04, "refractive_index_at_589_nm": 2.35, "refractive_index_at_589_nm_by_polarisation": {"across c": 2.35, "along c": 2.33}, "birefringence_at_long_wavelengths": 0.018, "birefringence_at_589_nm": 0.022, "abbe_number": 16, "onset_of_direct_absorption_at_1_per_μm_eV": 3.41, "onset_above_band_gap_eV": 0.13, "onset_of_direct_absorption_at_10_per_μm_eV": 3.9, "direct_absorption_at_589_nm_per_μm": 0, "efficiency_of_an_ideal_solar_cell_0.5_μm_thick_by_direct_absorption_percent": 1.8}, "ground_state": {"method": "r²SCAN", "program": "dft", "energy_above_hull_meV_per_atom": 24, "magnetic_order": "antiferromagnetic"}, "notes_on_the_results": {"notes": ["Every transition is moved up by 0.77 eV, which makes the least direct gap 3.28 eV, as in HSE06. That is also its band gap.", "The transition across r²SCAN's least direct gap is allowed: its Kane energy 2|p|²/m is 1.12 eV, as a mean over polarisations (0.03 across c and 3.3 along c).", "Some polarisation reaches 1 per μm at 3.30 eV, and at 3.58 eV all of them do, a spread of 0.28 eV. By axis, it is first reached at 3.53 eV across c and 3.30 eV along c.", "Up to 10 eV, the mean ε₂, smoothed, has a peak of 7.0 at 7.3 eV.", "The order of its spins splits polarisations that the given structure makes alike, so the spread of the onsets is unsure, and the birefringence may owe something to that order.", "The remaining notes are on the crystal's structure and ground state.", "Without a U, the gap in r²SCAN of a compound with moments on an open d shell can be several times too narrow."]}, "run_times": {"this_property": ["HSE06 single point with band energies (14 atoms, 24 k-points, bands at 6 k-points, spin-polarised): 59 s on 16 vCPUs (AMD EPYC).", "r²SCAN single point with independent-particle optics, 2 runs (14 atoms, 128 k-points, spin-polarised): 72 s (1 k-point for the optics, 38 empty bands) and 20 min (71 empty bands) on 16 vCPUs (AMD EPYC).", "Together these used 6.0 vCPU-hours."]}}